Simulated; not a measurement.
{"formula": "Rh2Pt3", "space_group": "I4/mmm", "property": "Bader charges", "method": {"name": "r²SCAN, with Bader's analysis of the density", "program": "our DFT code", "known_error": "In our tests on over 100 crystals, our DFT code's and VASP's mean charges of an element differed by 0.01 e in the median, and by about 0.3 e at most, in perchlorates, where our DFT code's match a calculation with all the electrons."}, "notes": ["Sites are numbered by element in the order of the structure's list, and are given only where an element's atoms differ by 0.05 e or more.", "A Bader charge is not an oxidation state: in a salt it's usually smaller, and in an alloy it also counts how the atoms share the space.", "Our own script averages the atoms' charges, and gives any maximum of the density on a bond between two like atoms of a non-metal or metalloid to those atoms.", "Electrons between the atoms, as in an electride, count as an atom's unless the density has a maximum there.", "The values leave out spin–orbit coupling.", "The remaining notes are on the crystal's structure and ground state.", "The magnetic orders were compared without spin–orbit coupling, which is strong on Rh, and can change which is lowest.", "r²SCAN can give a metal moments that are too large, or that the real one lacks, and can choose the wrong order."], "values": {"mean_charges_e": {"Rh": 0.22, "Pt": -0.15}, "charges_of_unlike_sites_e": {"Pt1": -0.21, "Pt2": -0.12}, "mean_basin_volumes_Å3": {"Rh": 13.4, "Pt": 15.6}}, "structure": {"cell": {"a": 2.744, "c": 19.56}, "sites": [["Rh", "4e", 0, 0, 0.4009], ["Pt", "2a", 0, 0, 0], ["Pt", "4e", 0, 0, 0.1976]], "relaxed_in": "r²SCAN", "starting_structure": "a calculated one from the Alexandria database"}, "ground_state": {"method": "r²SCAN", "program": "our DFT code", "energy_above_hull_meV_per_atom": 4, "magnetic_order": "antiferromagnetic"}, "run_times": {"this_property": ["Our DFT code, r²SCAN single point with Bader charges (5 atoms, 1,323 k-points, spin-polarised): 1.9 min on 4 vCPUs (AMD EPYC)."]}}